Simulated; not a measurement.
{"formula": "K2Zn(SeO4)2·6H2O", "space_group": "P2_1/c", "property": "electric field gradients and quadrupole couplings", "method": {"name": "r²SCAN", "program": "dft", "known_error": "In our tests on 74 crystals, 83 quadrupole couplings of various elements lay typically 10% from the measured ones, and within 25% four times in five, though small ones can be far off."}, "notes": ["The gradients are for atoms at rest. Vzz is the tensor's principal value of largest size. A coupling is the size of eQVzz/h, for the isotope's tabulated quadrupole moment Q (Stone, IAEA, INDC(NDS)-0833, 2021). A site's number counts its element's sites in the structure's order.", "Our tests had no ²H. Where water or a CH₃, NH₃ or NH₄ group turns, a measured coupling is an average, and can be far smaller.", "The remaining notes are on the crystal's structure and ground state.", "The gap in r²SCAN is typically 20 to 30% too narrow, by our tests."], "caution": "Some of these results are doubtful; see the notes after them.", "values": {"sites": {"K": {"Vzz_1e21_V_per_m2": 0.65, "asymmetry": 0.85, "isotope": "39K", "quadrupole_coupling_size_MHz": 0.955, "highest_NQR_line_MHz": 0.532}, "Zn": {"Vzz_1e21_V_per_m2": -4.17, "asymmetry": 0.05, "Vzz_axis": "towards a neighbouring O", "isotope": "67Zn", "quadrupole_coupling_size_MHz": 12.3, "highest_NQR_line_MHz": 3.69}, "H1": {"Vzz_1e21_V_per_m2": 3.29, "asymmetry": 0.1, "isotope": "2H", "quadrupole_coupling_size_MHz": 0.227, "highest_NQR_line_MHz": 0.176}, "H2": {"Vzz_1e21_V_per_m2": 3.04, "asymmetry": 0.11, "isotope": "2H", "quadrupole_coupling_size_MHz": 0.21, "highest_NQR_line_MHz": 0.163}, "H3": {"Vzz_1e21_V_per_m2": 3.46, "asymmetry": 0.11, "isotope": "2H", "quadrupole_coupling_size_MHz": 0.239, "highest_NQR_line_MHz": 0.186}, "H4": {"Vzz_1e21_V_per_m2": 3.37, "asymmetry": 0.11, "isotope": "2H", "quadrupole_coupling_size_MHz": 0.233, "highest_NQR_line_MHz": 0.181}, "H5": {"Vzz_1e21_V_per_m2": 3.25, "asymmetry": 0.13, "isotope": "2H", "quadrupole_coupling_size_MHz": 0.224, "highest_NQR_line_MHz": 0.176}, "H6": {"Vzz_1e21_V_per_m2": 3.16, "asymmetry": 0.13, "isotope": "2H", "quadrupole_coupling_size_MHz": 0.219, "highest_NQR_line_MHz": 0.171}, "Se": {"Vzz_1e21_V_per_m2": -1.65, "asymmetry": 0.67}, "O1": {"Vzz_1e21_V_per_m2": 17.0, "asymmetry": 0.06, "isotope": "17O", "quadrupole_coupling_size_MHz": 10.5, "highest_NQR_line_MHz": 3.15}, "O2": {"Vzz_1e21_V_per_m2": -11.7, "asymmetry": 0.84, "isotope": "17O", "quadrupole_coupling_size_MHz": 7.25, "highest_NQR_line_MHz": 1.97}, "O3": {"Vzz_1e21_V_per_m2": -12.5, "asymmetry": 0.83, "isotope": "17O", "quadrupole_coupling_size_MHz": 7.76, "highest_NQR_line_MHz": 2.11}, "O4": {"Vzz_1e21_V_per_m2": 17.2, "asymmetry": 0.06, "isotope": "17O", "quadrupole_coupling_size_MHz": 10.7, "highest_NQR_line_MHz": 3.2}, "O5": {"Vzz_1e21_V_per_m2": -13.1, "asymmetry": 0.64, "isotope": "17O", "quadrupole_coupling_size_MHz": 8.09, "highest_NQR_line_MHz": 2.27}, "O6": {"Vzz_1e21_V_per_m2": 17.0, "asymmetry": 0.06, "isotope": "17O", "quadrupole_coupling_size_MHz": 10.5, "highest_NQR_line_MHz": 3.16}, "O7": {"Vzz_1e21_V_per_m2": 16.8, "asymmetry": 0.07, "isotope": "17O", "quadrupole_coupling_size_MHz": 10.4, "highest_NQR_line_MHz": 3.11}}}, "structure": {"cell": {"a": 6.278, "b": 12.307, "c": 9.134, "beta": 103.84}, "sites": [["K", "4e", 0.3407, 0.162, 0.6388], ["Zn", "2a", 0, 0, 0], ["H", "4e", 0.0049, 0.1884, 0.8592], ["H", "4e", 0.073, 0.5991, 0.7648], ["H", "4e", 0.0987, 0.123, 0.2517], ["H", "4e", 0.3175, 0.0833, 0.2132], ["H", "4e", 0.3342, 0.5558, 0.398], ["H", "4e", 0.3327, 0.6398, 0.5277], ["Se", "4e", 0.2761, 0.6333, 0.0856], ["O", "4e", 0.0325, 0.6741, 0.1038], ["O", "4e", 0.036, 0.1141, 0.8308], ["O", "4e", 0.1697, 0.1112, 0.1685], ["O", "4e", 0.254, 0.5679, 0.9261], ["O", "4e", 0.2936, 0.5647, 0.4948], ["O", "4e", 0.3908, 0.5517, 0.2256], ["O", "4e", 0.4392, 0.7391, 0.0904]], "relaxed_in": "r²SCAN", "starting_structure": "a measured one from the Crystallography Open Database"}, "ground_state": {"method": "r²SCAN", "program": "dft", "energy_above_hull_meV_per_atom": 0, "magnetic_order": "none"}, "notes_on_the_results": {"notes": ["Among the atoms of Zn, Vzz lies along 2 different directions.", "Where the asymmetry is near 1, Vzz's sign and axis say little."]}, "run_times": {"this_property": ["r²SCAN single point with electric field gradients (62 atoms, 63 k-points): 17 s on 16 vCPUs (AMD EPYC)."]}}